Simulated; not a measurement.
{"reaction": "SnMe3(NiPr2) → SnHMe3 + iPrN=CMe2", "what": "β-Hydride elimination from NiPr2 in (diisopropylamido)trimethyltin, in the gas", "ligands": {"Me": "methyl", "NiPr2": "diisopropylamido"}, "about": "Each species is calculated as one uncharged molecule in vacuum, in its lowest form found, whatever its form in a real solid, liquid or vapour. Molecules are chosen to fill series, and some have never been made.", "series": ["β-Hydride elimination from NiPr2 in MMe3(NiPr2), in the gas", "β-Hydride elimination from X in SnMe3X, in the gas", "β-Hydride elimination from NiPr2 in Sn(NiPr2)Z3, in the gas"], "method": {"program": "The DFT code, in Gaussian basis sets, with all electrons and scalar relativity (X2C).", "structures": "Shapes, conformers and spins were searched with the learned potential OrbMol-v2. The lowest few of each spin were then relaxed in PBE0-D3(BJ), which also gave the harmonic vibrations. That used x2c-TZVPPall on C and H, and the energies' basis on other atoms.", "energies": "Single points on those structures, each with a search for lower electronic states, in x2c-TZVPPall (quadruple zeta from K on) with added diffuse functions, and with no counterpoise correction. Open shells are unrestricted, and so is a singlet where that lowers it. Each species has the spin that is lowest in ωB97M-V, which is the main method. ωB97M(2) is a double hybrid.", "CCSD(T)": "On restricted Hartree–Fock orbitals, in x2c-TZVPPall, plus MP2's change on going to x2c-QZVPPall with added diffuse functions. Hf to Hg instead have cc-pwCVTZ-PP and cc-pwCVQZ-PP, with core potentials. The valence is correlated, with any shells just under it, and the rest is frozen. It isn't extrapolated to a complete basis.", "thermal_terms": "An ideal gas at 1 bar, of rigid rotors with PBE0-D3(BJ)'s unscaled harmonic vibrations. The entropy of modes under about 100 cm⁻¹ is damped by Grimme's formula. Only one conformer counts, so entropies and free energies of floppy molecules are rough. All the methods share these terms, and the spin–orbit shift.", "charges_and_bond_orders": "Intrinsic charges and spin populations come from the DFT code's own form of intrinsic atomic orbitals, and bond orders are Wiberg–Mayer indices in similar orbitals.", "spin_orbit_coupling": "Its shift is that of self-consistent two-component PBE0, in a triple-zeta basis with spin–orbit core potentials on heavy atoms. A light degenerate radical has its first-order lowering instead, and a free F, Cl or Br atom has its hydride's shift plus that lowering (an atom's from the DFT code's built-in PBE atom)."}, "check_against_measurements": "This kind of step is unchecked, as the check had no such case. On 16 measured enthalpies of reductive elimination (of H2, CH4, SiH4 or a halogen, mostly from groups 13 and 14), ωB97M-V is off by a mean of 11 kJ/mol (3.7%), and passes the marks that were set beforehand.", "check_of_the_search": "Of 139 random reactions that were searched again, with 2.5 times the effort and other random starts, 0 of 263 species and 2 of 32 saddles came out over 4 kJ/mol lower. The largest fall in a barrier was 41 kJ/mol (13%). The reaction enthalpies moved by a mean of 0.1 kJ/mol (0.04%). That leaves out 1 whose repeat hadn't ended.", "products_less_reactants": {"enthalpy_at_298_K_kJ_per_mol": {"ωB97M-V": 64.4, "PBE0-D3(BJ)": 66.0, "r²SCAN-D4": 57.7, "ωB97M(2)": 65.4, "CCSD(T)": 66.8}, "agreement": "The 5 values agree on its sign. They span 9 kJ/mol, or 14% of ωB97M-V's.", "its_parts_kJ_per_mol": {"ωB97M-V electronic energy": 81.6, "spin–orbit shift": -0.1, "PBE0-D3(BJ) zero-point energy": -18.4, "heating to 298 K": 1.4}, "PBE0-D3(BJ)_entropy_at_298_K_J_per_mol_K": 186, "ωB97M-V_Gibbs_energy_at_1_bar_kJ_per_mol": {"298 K": 9, "500 K": -30, "700 K": -68}, "D3(BJ)_dispersion's_part_of_PBE0's_value_kJ_per_mol": 28.6}, "barrier": {"path": "One step, in the reactant's spin, in which a hydrogen moves from the ligand's β carbon to the centre, through a four-membered ring. No other mechanism was searched, and one may be faster.", "search": "It's the lowest found in 24 tries with the learned potential OrbMol-v2, refined in PBE0-D3(BJ). Only the potential's own saddle, which lies close by, was followed downhill to both sides.", "check_against_measurements": "This reaction counts as unchecked, as the check had too few cases like it. A check on 9 measured activation energies (of β-hydride elimination from alkyls of B, Al and Ga, and of the decay of SiH4, Si2H6 and GeH4) missed its marks, as only 5 gave a saddle in PBE0. With ωB97M-V added for such saddles, 9 of the same cases give one, and ωB97M-V is off by a mean of 10 kJ/mol (6.3%), and most on Si2H6, whose saddle lies under its products. Its changes between like molecules are 83% off, and too few are clear for a verdict.", "from_the_separate_reactants_to_the_saddle_without_tunnelling": {"enthalpy_at_298_K_kJ_per_mol": {"ωB97M-V": 234.6, "PBE0-D3(BJ)": 226.0, "r²SCAN-D4": 209.8, "ωB97M(2)": 236.5, "CCSD(T)": 235.7}, "agreement": "The 5 values agree on its sign. They span 27 kJ/mol, or 11% of ωB97M-V's.", "its_parts_kJ_per_mol": {"ωB97M-V electronic energy": 253.3, "spin–orbit shift": 0.0, "PBE0-D3(BJ) zero-point energy": -17.7, "heating to 298 K": -0.9}, "PBE0-D3(BJ)_entropy_at_298_K_J_per_mol_K": -9, "ωB97M-V_Gibbs_energy_at_1_bar_kJ_per_mol": {"298 K": 237, "500 K": 238, "700 K": 239}, "D3(BJ)_dispersion's_part_of_PBE0's_value_kJ_per_mol": 0.0}, "saddle_in_PBE0-D3(BJ)": {"imaginary_wavenumber_cm⁻¹": 854, "breaking": [{"bond": "C–H", "length_Å": 1.586, "order": 0.32}, {"bond": "Sn–N", "length_Å": 2.428, "order": 0.28}], "forming": [{"bond": "Sn–H", "length_Å": 1.932, "order": 0.38}], "moving_hydrogen's_intrinsic_charge_e": -0.19, "centre's_intrinsic_charge_e": 1.25, "atoms_Å": "Sn 0.000 0.000 0.000; C 1.675 0.479 1.244; H 2.543 -0.071 0.883; H 1.478 0.201 2.276; H 1.879 1.549 1.195; C -1.239 1.652 -0.612; H -2.167 1.265 -1.032; H -1.479 2.278 0.244; H -0.719 2.234 -1.376; C 0.609 -0.808 -1.927; H 1.412 -1.532 -1.791; H 0.945 -0.002 -2.584; H -0.240 -1.307 -2.395; C -2.392 -2.094 0.192; C -1.532 -1.687 1.365; C -1.280 -2.828 2.316; N -1.647 -0.406 1.737; C -1.319 0.000 3.090; C -2.415 -0.379 4.084; C -1.137 1.510 3.122; H -1.992 -2.968 -0.323; H -2.517 -1.275 -0.518; H -3.387 -2.333 0.582; H -0.153 -1.832 0.596; H -2.228 -3.112 2.782; H -0.573 -2.567 3.101; H -0.901 -3.691 1.770; H -0.376 -0.461 3.434; H -2.178 -0.004 5.083; H -3.361 0.064 3.765; H -2.555 -1.456 4.157; H -2.054 1.997 2.784; H -0.917 1.854 4.134; H -0.325 1.837 2.472"}}, "rates": {"method": "Transition-state theory for this one path, with no tunnelling or recrossing. It's capped where the step or its reverse would outrun the collisions of hard spheres 5 Å across. It's the forward rate alone, in the high-pressure limit, so a small molecule at a reactor's pressure can be far slower, and a surface far faster. The rates aren't checked against measurements, and an error of 10 kJ/mol changes one 8-fold at 300 °C. The methods share their entropies, whose error can be tenfold too, and isn't in the spread.", "200 °C": {"log10_of_the_rate_per_s": {"ωB97M-V": -13.3, "PBE0-D3(BJ)": -12.4, "r²SCAN-D4": -10.6, "ωB97M(2)": -13.5, "CCSD(T)": -13.4}, "spread_across_methods_in_powers_of_ten": 3.0, "in_ωB97M-V": {"set_by": "the saddle", "ΔH_kJ_per_mol": 235, "log10_of_the_prefactor_of_exp(−ΔH/RT)_per_s": 12.6}}, "300 °C": {"log10_of_the_rate_per_s": {"ωB97M-V": -8.7, "PBE0-D3(BJ)": -7.9, "r²SCAN-D4": -6.4, "ωB97M(2)": -8.9, "CCSD(T)": -8.8}, "spread_across_methods_in_powers_of_ten": 2.4, "in_ωB97M-V": {"set_by": "the saddle", "ΔH_kJ_per_mol": 235, "log10_of_the_prefactor_of_exp(−ΔH/RT)_per_s": 12.7}}, "400 °C": {"log10_of_the_rate_per_s": {"ωB97M-V": -5.4, "PBE0-D3(BJ)": -4.7, "r²SCAN-D4": -3.5, "ωB97M(2)": -5.6, "CCSD(T)": -5.5}, "spread_across_methods_in_powers_of_ten": 2.1, "in_ωB97M-V": {"set_by": "the saddle", "ΔH_kJ_per_mol": 235, "log10_of_the_prefactor_of_exp(−ΔH/RT)_per_s": 12.8}}}, "species": [{"species": "SnMe3(NiPr2)", "name": "(diisopropylamido)trimethyltin", "formula": "C9H23NSn", "spin": "singlet", "starts_relaxed": {"by the learned potential": 32, "by DFT, until clearly higher": 2}, "in_PBE0-D3(BJ)": {"bonds_to_the_centre": [{"ligand": "Me", "count": 3, "distances_Å": {"Sn–C": 2.153}, "bond_order": 0.84, "relaxed_force_constant_N_per_m": 205, "ligand's_intrinsic_charge_e": -0.3}, {"ligand": "NiPr2", "count": 1, "distances_Å": {"Sn–N": 2.041}, "bond_order": 0.8, "relaxed_force_constant_N_per_m": 257, "ligand's_intrinsic_charge_e": -0.37}], "angles_degrees": {"C–Sn–C": [110, 111], "C–Sn–N": [105, 110, 112]}, "centre's_charge_e": {"intrinsic": 1.25, "Bader": 1.75}, "dipole_moment_D": 0.48, "highest_filled_level_eV": -5.54, "orbital_gap_eV": 5.19, "zero_point_energy_kJ_per_mol": 793.7, "entropy_at_298_K_J_per_mol_K": 570, "strongest_harmonic_infrared_bands_[cm⁻¹,km/mol]": [[777, 170], [1228, 142], [3042, 89], [3117, 112], [3130, 78]], "atoms_Å": "Sn 0.000 0.000 0.000; C 2.019 -0.138 0.735; H 2.329 -1.183 0.768; H 2.083 0.278 1.740; H 2.701 0.408 0.082; C -0.634 2.048 -0.034; H -1.657 2.116 -0.401; H -0.584 2.491 0.960; H 0.017 2.615 -0.701; C -0.118 -0.863 -1.959; H 0.442 -1.796 -2.009; H 0.299 -0.171 -2.692; H -1.159 -1.060 -2.214; C -2.704 -3.120 0.873; C -1.290 -2.545 0.908; C -0.409 -3.324 1.885; N -1.290 -1.107 1.131; C -1.789 -0.647 2.417; C -2.965 0.310 2.251; C -0.709 -0.025 3.297; H -2.685 -4.184 0.623; H -3.306 -2.597 0.130; H -3.201 -3.022 1.842; H -0.871 -2.703 -0.092; H -0.778 -3.234 2.910; H 0.616 -2.950 1.864; H -0.391 -4.388 1.636; H -2.165 -1.524 2.956; H -3.374 0.611 3.219; H -2.654 1.214 1.723; H -3.756 -0.161 1.667; H -0.310 0.886 2.840; H -1.106 0.255 4.276; H 0.120 -0.719 3.445"}}, {"species": "SnHMe3", "name": "hydridotrimethyltin", "formula": "C3H10Sn", "spin": "singlet", "starts_relaxed": {"by the learned potential": 16, "by DFT, until clearly higher": 1}, "in_PBE0-D3(BJ)": {"bonds_to_the_centre": [{"ligand": "H", "count": 1, "distances_Å": {"Sn–H": 1.722}, "bond_order": 0.92, "relaxed_force_constant_N_per_m": 208, "ligand's_intrinsic_charge_e": -0.17}, {"ligand": "Me", "count": 3, "distances_Å": {"Sn–C": 2.146}, "bond_order": 0.89, "relaxed_force_constant_N_per_m": 214, "ligand's_intrinsic_charge_e": -0.29}], "angles_degrees": {"C–Sn–C": [110], "C–Sn–H": [109]}, "centre's_charge_e": {"intrinsic": 1.03, "Bader": 1.55}, "dipole_moment_D": 0.58, "highest_filled_level_eV": -7.83, "orbital_gap_eV": 7.56, "zero_point_energy_kJ_per_mol": 300.8, "entropy_at_298_K_J_per_mol_K": 370, "strongest_harmonic_infrared_bands_[cm⁻¹,km/mol]": [[513, 147], [765, 155], [787, 101], [1889, 217], [3155, 43]], "atoms_Å": "Sn 0.000 0.000 0.000; H -1.042 -1.278 0.495; C 1.783 -0.826 -0.864; H 2.446 -0.023 -1.187; H 1.535 -1.443 -1.728; H 2.308 -1.441 -0.134; C -1.004 1.217 -1.455; H -1.919 1.633 -1.033; H -0.357 2.038 -1.764; H -1.262 0.625 -2.333; C 0.515 1.197 1.705; H -0.380 1.625 2.156; H 1.028 0.592 2.452; H 1.176 2.009 1.400"}}, {"species": "iPrN=CMe2", "name": "N-isopropyl-2-propanimine", "formula": "C6H13N", "smiles": "CC(C)=NC(C)C", "spin": "singlet"}], "run_times": ["search over shapes, conformers and spins, with the learned potential OrbMol-v2, 3 runs (14 to 34 atoms): 50 to 501 s each on 4 vCPUs (AMD EPYC).", "PBE0-D3(BJ) relaxations and vibrations, in the DFT code (34 atoms): 392 s on 16 vCPUs (AMD EPYC).", "single points in four functionals, with PBE0's charges and bond orders, in the DFT code, 2 runs (34 atoms): 239 to 240 s each on 16 vCPUs (AMD EPYC).", "PBE0-D3(BJ) relaxations and vibrations, in the DFT code (14 atoms): 156 s on 4 vCPUs (AMD EPYC).", "single points in four functionals, with PBE0's charges and bond orders, in the DFT code (14 atoms): 93 s on 4 vCPUs (AMD EPYC).", "PBE0-D3(BJ) relaxations and vibrations, in the DFT code (20 atoms): 37 s on 8 vCPUs (AMD EPYC).", "single points in four functionals, with PBE0's charges and bond orders, in the DFT code (20 atoms): 65 s on 8 vCPUs (AMD EPYC).", "PBE0 single points without and with spin–orbit coupling, in the DFT code, 2 runs (34 atoms): 26 to 30 s each on 16 vCPUs (AMD EPYC).", "CCSD(T) in a triple-zeta basis, and MP2 in a quadruple-zeta one, in the DFT code, 2 runs (34 atoms): 73 to 75 s each on one H200.", "PBE0 single points without and with spin–orbit coupling, in the DFT code, 2 runs (14 to 20 atoms): 12 to 14 s each on 4 vCPUs (AMD EPYC).", "CCSD(T) in a triple-zeta basis, and MP2 in a quadruple-zeta one, in the DFT code, 2 runs (14 to 20 atoms): 51 to 142 s each on 16 vCPUs (AMD EPYC).", "search for the saddle point, with the learned potential OrbMol-v2 (34 atoms): 1,450 s on 4 vCPUs (AMD EPYC).", "PBE0-D3(BJ) saddle search and vibrations, in the DFT code (34 atoms): 390 s on 16 vCPUs (Intel Xeon)."]}